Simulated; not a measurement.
{"guest": "Ge", "face": "Ti₅Si₃(0001)", "about": "Ge in place of Si, from the face inwards. That bears on whether it gathers at the face of a growing film of Ti5Si3, or is buried in it. The face was cut from the crystal with a = 7.44, c = 5.10 Å, with Si and Ti outermost. In r²SCAN+rVV10 a thinner clean slab has a lower magnetic state, which isn't used.", "method": "Plane-wave PAW DFT in VASP 6.6.1, with its usual datasets at 450 eV. rev-vdW-DF2 made the structures, from the proposals of the learned potential PET-MAD. RPBE, BEEF-vdW and r²SCAN+rVV10 are single points on those, with all lengths scaled to each one's own lattice. The face is an ideal one, in a small cell with no other defect, and energies are electronic unless they say otherwise. The slab is Ti28Si18, 12.8 Å thick with its lowest 16 atoms held, in a cell of 0.48 nm² by 26.3 Å. Its k-mesh is 3×3 for structures and 5×5 for energies, which are extrapolated from a Gaussian smearing of 0.2 eV, and have a dipole correction. The slab's runs have no spin, and each state was tested for a magnet from one start in rev-vdW-DF2. Against rev-vdW-DF2's, lengths are +1.1% in RPBE, +0.2% in BEEF-vdW, +0.0% in r²SCAN+rVV10. The guest is counted from solid Ge, and the atom that it replaces from solid Si, which needn't be in equilibrium with this compound.", "search": "One Si atom was replaced in each of 3 of its planes. At each site, PET-MAD relaxed 32 starts up to 1.5 Å off the site, and DFT the lowest one or two that stayed within 2.4 Å of it and left the other atoms on theirs. Any structure in which whole planes of the film had slid was set aside, even if lower, since these values are for the unfaulted film. The guest may be lower between the atoms, on top of the face, or where a neighbour has filled the site, none of which is sought here, and nor is any barrier.", "known_errors": ["Our check against measurements, mostly quoted ones, had only lone atoms in pure metals, with no halogen and only two on a lattice site. It added the interstitials' zero-point energies. For the deepest H's energy against the enthalpy of solution in the bulk, in 14 cases (H), rev-vdW-DF2 was off by a mean 0.11 eV (24% of their mean size), and by 21% in the changes between them, which met our mark. The first figure is 42% in RPBE, 52% in BEEF-vdW and 23% in r²SCAN+rVV10. For the face's state against the deepest, beside the enthalpy of segregation, in 15 cases (C, S, Si and H), rev-vdW-DF2 was off by a mean 0.29 eV (23% of their mean size), and by 56% in the changes between them, which missed our mark. The first figure is 25% in RPBE, 25% in BEEF-vdW and 30% in r²SCAN+rVV10. Those on a lattice site were off by 0.70 eV (50%) and 0.75 eV (79%), against measurements that we had marked beforehand as weak.", "In random samples, the differences between a case's states and tops moved by a mean 0.01 eV (1% of their mean size) and at most 0.10 eV, in 174 cases, with two more k-points each way in rev-vdW-DF2. Lone atoms' formation energies then moved by a mean 0.01 eV (1% of their mean size) and at most 0.14 eV, in 171 cases. The Bader charges' grid wasn't tested.", "Our DFT code, a second code with its own datasets, differed on the energies between states and tops by a mean 0.02 eV (1% of their mean size) and at most 0.14 eV, in 122 cases, and in r²SCAN+rVV10 by a mean 0.02 eV (1% of their mean size) and at most 0.15 eV, in 122 cases. It didn't repeat the formation energies.", "On lattice sites, a larger slab moved those differences in rev-vdW-DF2 by a mean 0.11 eV (13% of their mean size) and at most 0.53 eV, in 18 cases, and the formation energies by a mean 0.09 eV (5% of their mean size) and at most 0.59 eV, in 20 cases.", "Between the atoms, a larger slab moved those differences in rev-vdW-DF2 by a mean 0.08 eV (4% of their mean size) and at most 0.37 eV, in 9 cases, and the formation energies by a mean 0.05 eV (4% of their mean size) and at most 0.20 eV, in 9 cases.", "With three times the starts, on the same potential, 1 of 119 states and 1 of 15 tops were new or over 0.05 eV lower."], "sites": [{"site_under_the_outermost_atoms_Å": 0.0, "the_guest_lies": "in the site", "formation_energy_eV": {"rev-vdW-DF2": -0.23, "RPBE": -0.15, "BEEF-vdW": -0.17, "r²SCAN+rVV10": -0.23, "range": "0.08 eV, 41% of their mean size", "signs": "agree"}, "energy_over_that_at_5.1_Å_eV": {"rev-vdW-DF2": -0.38, "RPBE": -0.39, "BEEF-vdW": -0.45, "r²SCAN+rVV10": -0.34, "range": "0.11 eV, 28% of their mean size", "signs": "agree"}, "in_rev-vdW-DF2": {"move_off_the_site_Å": 0.12, "height_over_the_clean_face's_outermost_atoms_Å": 0.12, "nearest_neighbours_Å": {"Ti": [2.57, 2.57, 2.61, 2.61, 2.73, 2.89]}, "bader_charge_e": -1.32, "largest_move_of_a_film_atom_Å": 0.04, "it_and_its_neighbours_Å": "Ge 0.00 0.00 0.12; Ti 0.46 2.50 -0.20; Ti -2.40 0.85 -0.20; Ti -1.42 -1.80 -1.14; Ti 2.27 0.33 -1.14; Ti 1.35 -2.34 -0.22; Ti -0.52 0.90 -2.58"}}, {"site_under_the_outermost_atoms_Å": 2.6, "the_guest_lies": "in the site", "formation_energy_eV": {"rev-vdW-DF2": 0.16, "RPBE": 0.25, "BEEF-vdW": 0.29, "r²SCAN+rVV10": 0.13, "range": "0.16 eV, 77% of their mean size", "signs": "agree"}, "energy_over_that_at_5.1_Å_eV": {"rev-vdW-DF2": 0.01, "RPBE": 0.01, "BEEF-vdW": 0.01, "r²SCAN+rVV10": 0.01, "range": "0.00 eV, of values near zero", "signs": "too near zero to tell"}, "in_rev-vdW-DF2": {"move_off_the_site_Å": 0.02, "height_over_the_clean_face's_outermost_atoms_Å": -2.58, "nearest_neighbours_Å": {"Ti": [2.6, 2.6, 2.63, 2.63, 2.64, 2.69, 2.73, 2.73, 2.79], "Si": [3.01, 3.08]}, "bader_charge_e": -1.55, "largest_move_of_a_film_atom_Å": 0.03, "it_and_its_neighbours_Å": "Ge 0.00 0.00 -2.58; Ti -2.04 -1.61 -2.58; Ti -2.04 1.61 -2.58; Ti 0.79 -2.16 -3.86; Ti 0.79 2.16 -3.86; Ti -1.04 0.00 -0.16; Ti 2.69 0.00 -2.58; Ti 0.79 -2.16 -1.11; Ti 0.79 2.16 -1.11; Ti -1.09 0.00 -5.15; Si 1.59 0.00 -5.14; Si 1.64 0.00 0.03"}}, {"site_under_the_outermost_atoms_Å": 5.1, "the_guest_lies": "in the site", "formation_energy_eV": {"rev-vdW-DF2": 0.15, "RPBE": 0.24, "BEEF-vdW": 0.28, "r²SCAN+rVV10": 0.11, "range": "0.17 eV, 87% of their mean size", "signs": "agree"}, "in_rev-vdW-DF2": {"move_off_the_site_Å": 0.02, "height_over_the_clean_face's_outermost_atoms_Å": -5.12, "nearest_neighbours_Å": {"Ti": [2.58, 2.58, 2.64, 2.64, 2.64, 2.64, 2.7, 2.79, 2.79], "Si": [3.02, 3.03]}, "bader_charge_e": -1.53, "largest_move_of_a_film_atom_Å": 0.04, "it_and_its_neighbours_Å": "Ge 0.00 0.00 -5.12; Ti -2.40 0.92 -5.11; Ti 0.40 2.54 -5.11; Ti -1.46 -1.79 -6.41; Ti 2.28 0.37 -6.41; Ti -1.46 -1.79 -3.84; Ti 2.28 0.37 -3.84; Ti 1.35 -2.34 -5.11; Ti -0.54 0.93 -2.55; Ti -0.53 0.92 -7.71; Si 0.80 -1.38 -2.56; Si 0.81 -1.40 -7.69"}}], "doubts": ["Some of these results are doubtful; see the notes after them."], "notes_on_the_results": {"doubts": ["The state at 5.1 Å may be a magnet, as its test with spin gave no usable energy."]}, "run_times": ["rev-vdW-DF2 single points on a crystal at several volumes in VASP, 3 runs (2 to 16 atoms): 395 to 1,258 s each on 16 vCPUs (AMD EPYC, Intel Xeon).", "RPBE single points on a crystal at several volumes in VASP, 3 runs (2 to 16 atoms): 23 to 595 s each on 16 vCPUs (AMD EPYC).", "BEEF-vdW single points on a crystal at several volumes in VASP, 3 runs (2 to 16 atoms): 395 to 1,285 s each on 16 vCPUs (AMD EPYC, Intel Xeon).", "r²SCAN+rVV10 single points on a crystal at several volumes in VASP, 3 runs (2 to 16 atoms): 207 to 1,272 s each on 16 vCPUs (AMD EPYC, Intel Xeon).", "a search with the learned potential PET-MAD, 4 runs (46 atoms): 27 to 36 s each on 16 vCPUs (AMD EPYC, Intel Xeon).", "rev-vdW-DF2 relaxation of a slab in VASP, with the learned potential PET-MAD choosing the steps, 5 runs (46 atoms): 838 to 2,366 s each on 16 vCPUs (AMD EPYC, Intel Xeon).", "rev-vdW-DF2 single point on a slab in VASP, with Bader's charges by critic2, 4 runs (46 atoms): 1,152 to 3,221 s each on 16 vCPUs (AMD EPYC, Intel Xeon).", "RPBE, BEEF-vdW and r²SCAN+rVV10 single points on a slab in VASP, 4 runs (46 atoms): 3,816 to 24,764 s each on 16 vCPUs (AMD EPYC).", "rev-vdW-DF2 test for spin in VASP, 4 runs (46 atoms): 4,917 to 7,285 s each on 16 vCPUs (AMD EPYC, Intel Xeon)."]}